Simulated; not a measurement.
{"formula": "Bi2ThO4Se", "space_group": "P4/mmm", "property": "band gap", "method": {"name": "HSE06, without phonons or spin–orbit coupling, but for the values that name the coupling", "program": "dft", "known_error": "In our tests on 56 compounds of Tl, Pb or Bi, HSE06 without spin–orbit coupling missed the measured gap by 0.5 eV on average, and was usually too wide."}, "notes": ["The change that spin–orbit coupling makes to the gap is from HSE06 made self-consistent with it.", "The gap with the coupling is the one to compare with measurement.", "In our tests on 16 gaps under 4 eV, HSE06 with the coupling was 0.2 eV narrower than measured on average, and it can be 1 eV narrower in an ionic crystal.", "The remaining notes are on the crystal's structure and ground state.", "The ground state's two gaps alone don't show whether spin–orbit coupling has inverted the bands."], "values": {"band_gap_eV": 0.74, "gap_type": "indirect", "valence_top_at": "X", "conduction_bottom_at": "Γ", "least_direct_gap_eV": 1.49, "least_direct_gap_at": "Γ", "band_gap_with_spin_orbit_eV": 0.43, "least_direct_gap_with_spin_orbit_eV": 1.01}, "structure": {"cell": {"a": 3.932, "c": 8.952}, "sites": [["Bi", "2g", 0, 0, 0.2961], ["Th", "1c", 0.5, 0.5, 0], ["O", "4i", 0, 0.5, 0.1563], ["Se", "1d", 0.5, 0.5, 0.5]], "relaxed_in": "r²SCAN", "starting_structure": "a calculated one from the Alexandria database"}, "ground_state": {"method": "r²SCAN", "program": "dft", "energy_above_hull_meV_per_atom": 34, "band_gap_eV": 0.47, "band_gap_with_spin_orbit_eV": 0.2, "magnetic_order": "none"}, "run_times": {"this_property": ["HSE06 single point with band energies (8 atoms, 147 k-points, bands at 2 k-points): 37 s on 16 vCPUs (Intel Xeon).", "HSE06+SOC single point with band energies (8 atoms, 147 k-points, bands at 1 k-point): 3.0 min on 16 vCPUs (Intel Xeon).", "Together these used 58 vCPU-minutes."]}}